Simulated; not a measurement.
{"formula": "TlFeSbF6", "space_group": "P1", "property": "magnetic ground state among collinear orders", "method": {"name": "r²SCAN+U (U = 2.5 eV on Fe)", "program": "dft", "known_error": "On oxides and halides with a U in our tests, it told rightly whether a magnet has a net moment or is an antiferromagnet in 158 of 184, missed measured ordered moments by 0.3 μB on average, and gave an order to 10 of 11 that really have none. Its competing phases and elements may have used any of our builds. Put on one zero, their energies agreed within 0.13 meV per atom in nine of ten, but about one magnetic run in fifty ended in another state."}, "notes": ["The moments are spins alone, and a site's is that within a sphere whose radius is about 0.4 of its atom's shortest bond.", "A label such as F1 counts that element's sites, in the structure's order.", "The values with spin–orbit coupling rest on a further run, with no atom moved and the spins started along c. All the others leave it out.", "In our tests on five chlorides and bromides, the gap in r²SCAN with a U was up to 1.5 eV too narrow. We have tested no fluoride, whose gap may be several eV too narrow.", "With spin–orbit coupling a gap in r²SCAN+U is usually too narrow, so it needn't be nearer the real one than the gap without."], "caution": "Some of these results are doubtful; see the notes after them.", "structure": {"cell": {"a": 5.167, "b": 5.627, "c": 6.018, "alpha": 61.36, "beta": 89.31, "gamma": 89.31}, "sites": [["Tl", "1a", 0, 0, 0], ["Fe", "1a", 0.5563, 0.3425, 0.3173], ["Sb", "1a", 0.4849, 0.667, 0.6459], ["F", "1a", 0.3108, 0.2876, 0.1107], ["F", "1a", 0.3688, 0.034, 0.6502], ["F", "1a", 0.4125, 0.7179, 0.2589], ["F", "1a", 0.7577, 0.4263, 0.5631], ["F", "1a", 0.7488, 0.9494, 0.444], ["F", "1a", 0.7378, 0.578, 0.9356]], "relaxed_in": "r²SCAN+U (U = 2.5 eV on Fe)", "starting_structure": "a calculated one from the Alexandria database"}, "values": {"magnetic_order": "ferromagnetic", "kind_of_order_is_decided_in_this_method": false, "net_moment_μB_per_formula_unit": 4.0, "magnetisation_T": 0.3, "site_moments_μB": {"Fe": 3.37, "F1": 0.06}, "with_spin_orbit": {"sizes_of_spin_moments_μB": {"Fe": 3.37}, "net_spin_moment_μB_per_formula_unit": 4.0}, "without_it_on_the_same_k_points": {"sizes_of_spin_moments_μB": {"Fe": 3.37}, "net_spin_moment_μB_per_formula_unit": 4.0}, "list_of_orders": [{"order": "spins opposed in all of the Fe–Fe pairs at 5.17 Å, none at 5.63 Å and all at 5.95 Å", "energy_meV_per_magnetic_atom": -0.1}, {"order": "spins opposed in none of the Fe–Fe pairs at 5.17 Å, none at 5.63 Å and all at 5.95 Å", "energy_meV_per_magnetic_atom": -0.1}, {"order": "spins opposed in all of the Fe–Fe pairs at 5.17 Å, all at 5.63 Å and none at 5.95 Å", "energy_meV_per_magnetic_atom": -0.1}, {"order": "spins opposed in none of the Fe–Fe pairs at 5.17 Å, all at 5.63 Å and none at 5.95 Å", "energy_meV_per_magnetic_atom": -0.1}, {"order": "parallel spins", "energy_meV_per_magnetic_atom": 0}]}, "ground_state": {"method": "r²SCAN+U", "program": "dft", "energy_above_hull_meV_per_atom": 80}, "notes_on_the_results": {"notes": ["By their coarse meshes of k-points, the list's energies can be several meV off.", "The lowest orders that were compared lie within 1 meV per magnetic atom of each other, so in this method the crystal would order only below about 10 K, if at all, unless other pairs of spins couple more strongly.", "The crystal's relaxation moved far from the starting structure.", "The magnetic order is undecided, since the lowest states are too close to rank with confidence. One of them has opposed spins and no net moment, and the values are for another.", "No state is clearly lower than this one, of those found from 13 collinear starts. The list's distances and energies, per Fe, are from rougher runs with fewer k-points, on the structure relaxed from parallel spins. With the full k-points, and relaxed only where that promised a gain, the best other state lies 0.1 meV per Fe lower. That is so slight that parallel spins are shown by convention. The list leaves out further states, from 0.0 up.", "The electrons with a U may settle in several states, and this is the lowest that a search found in this cell."]}}